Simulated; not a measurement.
{"formula": "Au2O3", "space_group": "Fdd2", "property": "orbital make-up of the electronic states", "method": {"name": "r²SCAN, with Löwdin's projections of the states", "program": "our DFT code", "known_error": "In our tests on 61 crystals, our DFT code and VASP agreed within 0.05 eV on a centre and 1 point on a share nine times in ten, but another choice of orbitals often changes a share by 10 to 60% of itself, and typically moves a centre by 0.1 eV, or by 0.3 for an early metal's d and 0.7 for a metal's p."}, "notes": ["Our DFT code projects the states on free atoms' orbitals, made orthogonal by Löwdin's method, and our own script averages over energy, so counts and shares are approximate.", "A shell's centre is the mean energy of the middle 80% of its filled states, over all its element's atoms, and its marks are the means around their 10% and 90% points. Its count includes its share of the bonds, so a formally empty shell has one too.", "What a shell has below the lowest energy that is counted, as in the 2s bands of N, O and F, is left out, so its count can be short.", "Energies are from the valence-band top, and states are counted down to −12 eV. A shell may have gaps between its marks, so its centre is a mean and needn't be a level. Weight in a distant band can pull a mark far out, and the centre too.", "The shares of the highest filled and the lowest empty state are means over any states that are degenerate with them. Those within 0.3 eV can differ, since a flatter band nearby can outweigh that state.", "The rest of the states lies in shells that aren't named, such as most elements' outer s, or in no orbital, as between the atoms. Most metals' empty p shells aren't projected on, so their neighbours' counts and shares take in part of that weight.", "These states are calculated without spin–orbit coupling, which would split Au 5d.", "The remaining notes are on the crystal's structure and ground state.", "In our tests on compounds of Rh, Ir, Pd, Pt or Au with oxygen or a halogen, the gap in r²SCAN was typically 30 to 50% narrower than HSE06's, which may itself be too wide."], "values": {"filled_shells": {"Au 5d": {"electrons_per_atom": 8.8, "centre_eV": -3.76, "lower_mark_eV": -6.8, "upper_mark_eV": -1.2}, "O 2p": {"electrons_per_atom": 4.9, "centre_eV": -3.59, "lower_mark_eV": -7.1, "upper_mark_eV": -0.6}}, "shares_within_0.3_eV_of_the_valence_band_top_percent": {"O 2p": 70, "Au 5d": 28, "the rest": 2}, "shares_within_0.3_eV_of_the_conduction_band_bottom_percent": {"Au 5d": 45, "O 2p": 43, "the rest": 12}, "shares_of_the_highest_filled_state_percent": {"O 2p": 71, "Au 5d": 27, "the rest": 2}, "shares_of_the_lowest_empty_state_percent": {"Au 5d": 46, "O 2p": 39, "the rest": 15}}, "structure": {"cell": {"a": 10.534, "b": 12.867, "c": 3.911}, "sites": [["Au", "16b", 0.1167, 0.2045, 0], ["O", "8a", 0, 0, 0.0648], ["O", "16b", 0.0187, 0.3321, 0.1348]], "relaxed_in": "r²SCAN", "starting_structure": "a measured one from the Crystallography Open Database"}, "ground_state": {"method": "r²SCAN", "program": "our DFT code", "energy_above_hull_meV_per_atom": 0, "magnetic_order": "none"}, "run_times": {"this_property": ["Our DFT code, r²SCAN single point with density of states (10 atoms, 7×7×7 k-mesh, 16×16×16 k-mesh for the density of states): 53 s on 16 vCPUs (AMD EPYC)."]}}